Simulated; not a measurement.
{"film": "amorphous In–Ga oxide (In:Ga = 3:1)", "defect": "one added H", "method": "Plane-wave PAW DFT in our DFT code, at the one k-point (¼, ¼, ¼) and at the film's own fixed lattice. r²SCAN found the structures, with the middle of a smooth cutoff at 330 eV in the searches and then at 540 eV. HSE06, DD-PBE0 and HISS are single points at those structures, at 510 eV. DD-PBE0 has 1/ε∞ = 0.255 of exact exchange, by the film's calculated ε∞, and HISS is a double range-separated hybrid. An even number of electrons was relaxed without spin, and then tested for a lower magnetic state in r²SCAN, but in the hybrids only at saddles with a narrow gap. \"HSE06, relaxed\" is no single point, but has each structure converged again in HSE06. At each charge DFT relaxed starting structures about the site, and for a full shell that stayed there a learned potential proposed more. The lowest form at the site was taken, which needn't be the lowest in the cell. Where hops were searched, it then settled, step by step, into any lower minimum that it reaches with its electrons kept, either over less than 0.2 eV or, if that minimum is no hop away, by a way no higher than its lowest hop. Values are for the settled form unless they say otherwise. H was searched throughout one sphere, of radius 3.5 Å about an O, so its forms lie at different places. At +1 it's a hydroxyl. At −1 it was searched as H⁻ on metal, and separately as a hydroxyl beside two electrons that metals trap within 4.2 Å of the H, and a level takes the lower of those in each method unless it says otherwise. That second search mostly began by drawing two metals together as the O between them made way. It had no learned potential, hops or settling, so how fast its form arises is unknown, and charge 0 wasn't started from it. A formation energy has the Fermi level at the conduction edge, counts O from ½O₂ and H from ½H₂ at rest, and has Kumagai and Oba's correction for a charge's images. A level (q/q′) is the Fermi level at which those charges tie. Levels are counted from the same method's conduction edge in the perfect cell, with its atoms at rest, so a negative one is in the gap and a positive one in the band. A hop moves an O or H by over 1.5 Å to another site, or changes what an H is bonded to. It keeps any trapped electrons at every minimum and saddle on its way, and in r²SCAN has a barrier back of at least 0.15 eV. Its barrier is r²SCAN's highest saddle over the start, with no zero-point energy or correction for images. Where it has several, those within 0.1 eV of that one were tested too, and some lower ones, as where its prefactor is large. Its rate adds the waiting time over any of them that lengthens the wait by a quarter or more in some method. An untested one may still be the slowest. A rate is along that one way, and counts no time in any minimum but the start. A hop's end may fall further. A single hop may be undone, so these aren't the activation energies of diffusion. Rates are from harmonic transition-state theory with quantum modes and no thermal expansion, times Skodje and Truhlar's tunnelling factor for a parabolic barrier. A prefactor is one saddle's rate divided by exp(−barrier/kT), so it includes the zero-point energy, which the barrier leaves out. Every method's rate has r²SCAN's prefactor, in which any other mode within 15 cm⁻¹ of zero counts as 15. A site that has no such form, as one that traps nothing, has no value. A hop is a site's lowest of its sort in r²SCAN, even where the defect would sooner ionise. A site has no value where none of that sort was converged, and may have none where its search suggests a lower one, so those that have one needn't be typical. Nor has it one in a method in which the hop is shallow, with a filled level at its start or a counted saddle over the conduction edge or within 0.3 eV of it. Two sites of a cell that give the same values, as where they lead to one form, count once. Each quantity is over the sites that have it in all the methods shown, and a method that lacks over a fifth of its sites isn't shown. Sites are grouped by the metals about the vacant site, the hydroxyl's O or the hydride, and for a level about the O that was taken out.", "film's_making": "The film is modelled by 8 cubic, periodic and stoichiometric cells of 180 atoms, with no surface and no hydrogen of their own. A learned potential cooled each from a melt, at 10 K/ps from 1,900 to 700 K, at no pressure. r²SCAN relaxed the cells to zero pressure, though a cube keeps a shear stress of about 1 GPa, and aged them: it put a vacancy (neutral, and +2) or a proton at each O, or a hydride beside each metal atom, relaxed, undid that and relaxed again, and kept any form that was over 0.04 eV lower with no O–O or metal–metal bond. A wider search can still find lower ones. A sputtered or ALD film isn't made so, and its structure may differ.", "known_errors": {"levels": "At 34 sites r²SCAN's search was repeated with twice the effort and another seed. Of their 60 forms, 49 kept their energy within 0.05 eV. Seven came out lower, by up to 0.4 eV (about 30% of r²SCAN's gap), and four higher, by up to 0.75. Forms in five compositions were relaxed again in cells eight times as large, in r²SCAN at the lower cutoff and with no new search. Some bare vacancies then gave their electrons to the band, and fell by 0.4 to 1.5 eV (30% of r²SCAN's gap or more), so the small cell can hold forms that a film wouldn't. They were all three neutral ones whose filled level lay within 0.3 eV of the conduction edge, three of 13 from there to 0.7, and seven of nine at +1 within 0.6, but none of 13 deeper forms. With electrons kept at the defect, 39 levels moved by 0.05 eV (root mean square; 4% of that gap), and 81 formation energies by 0.06, but 20 others, in which more than five atoms move over 0.5 Å, by 0.18 (15%). At the same structures, 16 r²SCAN levels differed in VASP by 0.04 eV, and 40 formation energies by 0.07 (root mean squares; 3 and 5% of the gap). From each method's conduction edge, 29 levels lay on average 0.57 eV higher in r²SCAN than in the RPA with G₀W₀'s edge, and 0.40 higher in HSE06 (19 and 14% of G₀W₀'s gap). DD-PBE0's and HISS's differed from the RPA's by 2 and 5% of it (root mean squares), though their gaps are 17% wider. Those tests were made before the hydroxyl was searched at −1. With about twice the starts its energy stayed within 0.05 eV at 17 of 24 sites, fell at six, by up to 0.3 eV (about 25% of r²SCAN's gap), and rose at one, by 0.4. A site then also starts from the whole cell's other minima, which lowered about one in eight, by a median of 0.3 eV and up to 1.2. Others may be missed by as much. In cells eight times as large, 20 forms with two electrons trapped beside one H were relaxed again too. Five of the nine whose filled level lay over r²SCAN's conduction edge or within 0.3 eV of it gave them to the band, but none of 11 deeper ones. With their electrons kept, their levels moved by 0.05 eV (root mean square; 3% of r²SCAN's gap). With the hydroxyl, 13 r²SCAN levels differed in VASP by 0.02 eV (2% of the gap), and 11 lay on average 0.57 eV over the RPA's, HSE06's 0.36 over, DD-PBE0's 0.04 under and HISS's 0.06 over (19, 12, 1 and 2% of G₀W₀'s gap). The correction for images puts its whole charge at the H, which by a model of two point charges lowers its level by about 0.02 eV.", "hops": "At 34 sites r²SCAN's search was repeated with twice the effort and another seed. Of their 50 lowest barriers, 37 stayed within 0.05 eV. The rest moved by a median of 24%, and three several-fold, mostly as the defect began in another form. At the full cutoff and with opposite finite differences, 12 hops' r²SCAN prefactors moved by 0.08 of a decade (root mean square; 20%), but the harmonic approximation itself wasn't tested. Converged again in cells eight times as large, in r²SCAN at the lower cutoff, 61 barriers moved by 0.10 eV (root mean square; 12% of their mean), and most where the defect rearranges the film widely. Nine more had saddles whose filled level lay over r²SCAN's conduction edge or within 0.3 eV of it, and at least four of those ionised. Even with their electrons kept at the defect, the nine fell by 25% on average (17% in HSE06 at those structures), and two by over 75%. At the same structures, 31 r²SCAN barriers differed in VASP by 0.05 eV (root mean square; 6%). Against the RPA at the same structures, 36 barriers of defects with H were on average 12% lower in r²SCAN, and 7 to 8% in HSE06 and DD-PBE0, while HISS's scattered by 12%. For 24 of bare vacancies, the root mean square difference was 5% in HSE06 and DD-PBE0, 10% in r²SCAN and 14% in HISS. "}, "lab_check": {"levels": "We found no measured thermodynamic level or formation energy of this defect in an amorphous film, so those and their trends with composition are unchecked. r²SCAN and HSE06 make H a shallow donor in crystalline ZnO, In₂O₃ and β-Ga₂O₃, as H or muonium is observed to be, while DD-PBE0 and HISS put its (+1/−1) level 0.3 eV under β-Ga₂O₃'s conduction edge. In dense amorphous InGaZnO₄ each method makes the lowest H⁺ stabler than the lowest H⁻ up to the conduction edge, in all eight cells, and in HSE06 no neutral atom was stable at any of 58 sites, as measured carriers and muons imply. A hydroxyl beside two trapped electrons, which was searched after that check, is stabler than the cell's lowest H⁺ at the edge in one of them in DD-PBE0 and HISS, and in none in r²SCAN or HSE06. With no bar set, H⁻'s filled level there (at the 50 or so sites where it stood out from the valence band) was on average 27% shallower in HSE06 than a measured state that grows with H but may be OH's, and 3 to 6% deeper in HISS and DD-PBE0. Five of hydrogen's harmonic wavenumbers in crystalline ZnO and In₂O₃ were 5.3% from measured ones in r²SCAN (root mean square, with the stretches' anharmonicity taken out), which just misses our bar of 5%. HSE06's gap of amorphous InGaZnO₄ is 21% under measured ones, and DD-PBE0's and HISS's are 8 to 9% over.", "hops": "We found no measurement of single hops in a film, or of H⁻'s, so only H⁺'s long-range diffusion was tested. For H⁺ in crystalline In₂O₃, HSE06's diffusivity at 450 °C was 6 times the measured one, within our bar of 30 times, but its activation energy was 44% (0.21 eV) too high, which misses our bar of 25%. In amorphous InGaZnO₄, HSE06's diffusivity (a geometric mean of eight cells) was off from four measured ones by a factor of 12 (from the logarithms' root mean square), within the bar of 30, being about 12 times too low at 100 °C and 19 times too high at 400. Its activation energy was 54% (0.44 eV) over the slope through those four, which misses the bar of 25%, and the other methods' were 46 to 68% over. The search was widened after the first comparison, in which HSE06 had a factor of 14 and 61%. The four are from one study, by way of a later paper's figure, of films rich in H whose ratio we took to be 1:1:1, and don't lie on one line: deuterium's slope up to 200 °C is 0.89 eV, and H's from 300 °C is 1.29. In crystalline ZnO, where we set no bar as measured slopes disagree, HSE06's diffusivity at 300 °C was about 85 times two measured ones, which traps may lower. Models of films' anneals and transistors' drift that were built on like calculations have missed their tests against measurements."}, "density_g/cm³": 6.51, "sites": "32 in 8 cells, each chosen at random, apart from its cell's others", "of_which_are_in_a_lower_form_of_their_cell,_to_which_the_defect_led,_and_needn't_be_typical": 1, "mean_gap_eV": {"r²SCAN": 1.3, "HSE06": 2.28, "DD-PBE0": 3.02, "HISS": 3.22, "HSE06, relaxed": 2.33}, "sites_that_trap_no_further_electrons_in_r²SCAN,_which_alone_searched_them": 0, "other_sites_by_their_stable_charge_at_the_conduction_edge,_before_any_hop": {"r²SCAN": {"+1": 32}, "HSE06": {"+1": 32}, "DD-PBE0": {"+1": 32}, "HISS": {"+1": 32}, "HSE06, relaxed": {"+1": 29}}, "sites_whose_lowest_way_out_found_in_r²SCAN_is_to_ionise,_by_charge": {"−1": 15}, "the level (+1/−1) from the conduction edge, in eV": {"sites": 29, "mean": {"r²SCAN": 1.14, "HSE06": 0.98, "DD-PBE0": 0.66, "HISS": 0.65, "HSE06, relaxed": 0.93}, "standard_deviation": {"r²SCAN": 0.19, "HSE06": 0.21, "DD-PBE0": 0.21, "HISS": 0.23, "HSE06, relaxed": 0.2}, "least": {"r²SCAN": 0.78, "HSE06": 0.54, "DD-PBE0": 0.22, "HISS": 0.15, "HSE06, relaxed": 0.51}, "most": {"r²SCAN": 1.58, "HSE06": 1.5, "DD-PBE0": 1.18, "HISS": 1.2, "HSE06, relaxed": 1.45}, "note": "At 15 of those 29 sites it rests on a form that is shallow in r²SCAN, with a filled level over the conduction edge or within 0.3 eV of it, and half or more of such forms ionised in a larger cell."}, "the level (+1/−1) from the conduction edge once each charge has made the most downhill of its lowest few hops, if any, in eV": {"sites": 29, "mean": {"r²SCAN": 1.14, "HSE06": 0.99, "DD-PBE0": 0.67, "HISS": 0.65, "HSE06, relaxed": 0.94}, "standard_deviation": {"r²SCAN": 0.18, "HSE06": 0.19, "DD-PBE0": 0.19, "HISS": 0.22, "HSE06, relaxed": 0.19}, "least": {"r²SCAN": 0.82, "HSE06": 0.66, "DD-PBE0": 0.35, "HISS": 0.33, "HSE06, relaxed": 0.61}, "most": {"r²SCAN": 1.58, "HSE06": 1.5, "DD-PBE0": 1.18, "HISS": 1.2, "HSE06, relaxed": 1.45}, "note": "At 15 of those 29 sites it rests on a form that is shallow in r²SCAN, with a filled level over the conduction edge or within 0.3 eV of it, and half or more of such forms ionised in a larger cell."}, "the formation energy at charge +1, in eV": {"sites": 31, "mean": {"r²SCAN": -1.11, "HSE06": -0.98, "DD-PBE0": -0.66, "HISS": -0.63, "HSE06, relaxed": -0.93}, "standard_deviation": {"r²SCAN": 0.19, "HSE06": 0.21, "DD-PBE0": 0.21, "HISS": 0.27, "HSE06, relaxed": 0.21}, "least": {"r²SCAN": -1.42, "HSE06": -1.34, "DD-PBE0": -1.02, "HISS": -1.11, "HSE06, relaxed": -1.28}, "most": {"r²SCAN": -0.64, "HSE06": -0.52, "DD-PBE0": -0.2, "HISS": -0.09, "HSE06, relaxed": -0.49}, "HSE06's_mean_by_the_metals": {"In2Ga": "-0.85 at 8 sites", "In3": "-0.98 at 16 sites", "InGa": "-0.99 at 3 sites"}}, "the formation energy at charge −1, in eV": {"sites": 30, "mean": {"r²SCAN": 1.15, "HSE06": 0.96, "DD-PBE0": 0.65, "HISS": 0.64, "HSE06, relaxed": 0.91}, "standard_deviation": {"r²SCAN": 0.38, "HSE06": 0.43, "DD-PBE0": 0.43, "HISS": 0.47, "HSE06, relaxed": 0.42}, "least": {"r²SCAN": 0.36, "HSE06": 0.05, "DD-PBE0": -0.26, "HISS": -0.28, "HSE06, relaxed": 0.0}, "most": {"r²SCAN": 1.79, "HSE06": 1.66, "DD-PBE0": 1.34, "HISS": 1.39, "HSE06, relaxed": 1.62}, "note": "At 15 of those 30 sites it rests on a form that is shallow in r²SCAN, with a filled level over the conduction edge or within 0.3 eV of it, and half or more of such forms ionised in a larger cell."}, "the highest filled Kohn–Sham level with over 8% on H, where that is near or over the valence edge, at charge −1, from the conduction edge, in eV": {"sites": 26, "mean": {"r²SCAN": -0.89, "HSE06": -1.69, "DD-PBE0": -2.41, "HISS": -2.48, "HSE06, relaxed": -1.76}, "standard_deviation": {"r²SCAN": 0.23, "HSE06": 0.26, "DD-PBE0": 0.27, "HISS": 0.3, "HSE06, relaxed": 0.24}, "least": {"r²SCAN": -1.32, "HSE06": -2.12, "DD-PBE0": -2.85, "HISS": -2.94, "HSE06, relaxed": -2.14}, "most": {"r²SCAN": -0.3, "HSE06": -0.98, "DD-PBE0": -1.69, "HISS": -1.67, "HSE06, relaxed": -1.16}, "HSE06's_mean_by_the_metals": {"Ga": "-1.62 at 3 sites", "In2": "-1.71 at 17 sites", "InGa": "-1.66 at 3 sites"}, "note": "It leaves out any site whose level is buried in the valence band in one of these methods, and so may be too shallow. At 1 of those 26 sites it rests on a form that is shallow in r²SCAN, with a filled level over the conduction edge or within 0.3 eV of it, and half or more of such forms ionised in a larger cell."}, "the trapped electrons' Kohn–Sham level, where it's the highest filled one, at charge −1, from the conduction edge, in eV": {"sites": 29, "mean": {"r²SCAN": -0.16, "HSE06": -0.64, "DD-PBE0": -1.32, "HISS": -1.11, "HSE06, relaxed": -0.83}, "standard_deviation": {"r²SCAN": 0.31, "HSE06": 0.4, "DD-PBE0": 0.42, "HISS": 0.49, "HSE06, relaxed": 0.29}, "least": {"r²SCAN": -0.66, "HSE06": -1.3, "DD-PBE0": -2.0, "HISS": -1.93, "HSE06, relaxed": -1.36}, "most": {"r²SCAN": 0.3, "HSE06": -0.02, "DD-PBE0": -0.64, "HISS": -0.31, "HSE06, relaxed": -0.37}, "note": "It leaves out any site whose level is buried in the valence band in one of these methods, and so may be too shallow. At 18 of those 29 sites it rests on a form that is shallow in r²SCAN, with a filled level over the conduction edge or within 0.3 eV of it, and half or more of such forms ionised in a larger cell."}, "the level (+1/−1) from the conduction edge with H⁻ alone at −1, in eV": {"sites": 30, "mean": {"r²SCAN": 1.4, "HSE06": 1.26, "DD-PBE0": 0.94, "HISS": 0.88, "HSE06, relaxed": 1.22}, "standard_deviation": {"r²SCAN": 0.19, "HSE06": 0.21, "DD-PBE0": 0.21, "HISS": 0.26, "HSE06, relaxed": 0.21}, "least": {"r²SCAN": 1.05, "HSE06": 0.84, "DD-PBE0": 0.51, "HISS": 0.33, "HSE06, relaxed": 0.81}, "most": {"r²SCAN": 1.85, "HSE06": 1.67, "DD-PBE0": 1.34, "HISS": 1.26, "HSE06, relaxed": 1.63}, "note": "At 1 of those 30 sites it rests on a form that is shallow in r²SCAN, with a filled level over the conduction edge or within 0.3 eV of it, and half or more of such forms ionised in a larger cell."}, "the formation energy at charge −1 with H⁻ alone, in eV": {"sites": 30, "mean": {"r²SCAN": 1.67, "HSE06": 1.54, "DD-PBE0": 1.21, "HISS": 1.12, "HSE06, relaxed": 1.5}, "standard_deviation": {"r²SCAN": 0.31, "HSE06": 0.33, "DD-PBE0": 0.34, "HISS": 0.4, "HSE06, relaxed": 0.33}, "least": {"r²SCAN": 1.18, "HSE06": 0.9, "DD-PBE0": 0.56, "HISS": 0.22, "HSE06, relaxed": 0.85}, "most": {"r²SCAN": 2.59, "HSE06": 2.45, "DD-PBE0": 2.13, "HISS": 2.11, "HSE06, relaxed": 2.4}, "HSE06's_mean_by_the_metals": {"In2": "1.51 at 20 sites", "InGa": "1.52 at 5 sites"}, "note": "At 1 of those 30 sites it rests on a form that is shallow in r²SCAN, with a filled level over the conduction edge or within 0.3 eV of it, and half or more of such forms ionised in a larger cell."}, "the energy at charge −1 of the hydroxyl beside trapped electrons, over H⁻'s, in eV": {"sites": 28, "mean": {"r²SCAN": -0.5, "HSE06": -0.58, "DD-PBE0": -0.56, "HISS": -0.44, "HSE06, relaxed": -0.6}, "standard_deviation": {"r²SCAN": 0.58, "HSE06": 0.61, "DD-PBE0": 0.61, "HISS": 0.71, "HSE06, relaxed": 0.6}, "least": {"r²SCAN": -1.49, "HSE06": -1.64, "DD-PBE0": -1.64, "HISS": -1.67, "HSE06, relaxed": -1.65}, "most": {"r²SCAN": 0.69, "HSE06": 0.63, "DD-PBE0": 0.65, "HISS": 0.92, "HSE06, relaxed": 0.62}, "note": "At 17 of those 28 sites it rests on a form that is shallow in r²SCAN, with a filled level over the conduction edge or within 0.3 eV of it, and half or more of such forms ionised in a larger cell."}, "the barrier of the lowest hop found at charge +1 (the proton moves to another O), in eV": {"sites": 29, "mean": {"r²SCAN": 0.52, "HSE06": 0.56, "DD-PBE0": 0.57, "HISS": 0.66, "HSE06, relaxed": 0.56}, "standard_deviation": {"r²SCAN": 0.22, "HSE06": 0.21, "DD-PBE0": 0.21, "HISS": 0.23, "HSE06, relaxed": 0.22}, "least": {"r²SCAN": 0.19, "HSE06": 0.2, "DD-PBE0": 0.21, "HISS": 0.24, "HSE06, relaxed": 0.2}, "most": {"r²SCAN": 1.04, "HSE06": 1.04, "DD-PBE0": 1.05, "HISS": 1.14, "HSE06, relaxed": 1.05}, "HSE06's_mean_by_the_metals": {"In2Ga": "0.50 at 8 sites", "In3": "0.61 at 14 sites", "InGa": "0.60 at 3 sites"}}, "log10 of the rate per second of the lowest hop found at charge +1 (the proton moves to another O), at 100 °C": {"sites": 29, "mean": {"r²SCAN": 7.4, "HSE06": 6.9, "DD-PBE0": 6.8, "HISS": 5.6, "HSE06, relaxed": 6.9}, "standard_deviation": {"r²SCAN": 3.1, "HSE06": 2.9, "DD-PBE0": 2.9, "HISS": 3.0, "HSE06, relaxed": 2.9}, "note": "At 1 of the 32 sites the hop is too fast for the theory in some method, and the mean takes its formula's rate all the same, up to kT/h."}, "log10 of the rate per second of the lowest hop found at charge +1 (the proton moves to another O), at 250 °C": {"sites": 29, "mean": {"r²SCAN": 9.0, "HSE06": 8.6, "DD-PBE0": 8.5, "HISS": 7.7, "HSE06, relaxed": 8.6}, "standard_deviation": {"r²SCAN": 2.3, "HSE06": 2.1, "DD-PBE0": 2.1, "HISS": 2.1, "HSE06, relaxed": 2.1}, "note": "At 3 of the 32 sites the hop is too fast for the theory in some method, and the mean takes its formula's rate all the same, up to kT/h."}, "log10 of the rate per second of the lowest hop found at charge +1 (the proton moves to another O), at 400 °C": {"sites": 29, "mean": {"r²SCAN": 9.9, "HSE06": 9.6, "DD-PBE0": 9.5, "HISS": 8.8, "HSE06, relaxed": 9.6}, "standard_deviation": {"r²SCAN": 1.8, "HSE06": 1.7, "DD-PBE0": 1.7, "HISS": 1.7, "HSE06, relaxed": 1.7}, "note": "At 3 of the 32 sites the hop is too fast for the theory in some method, and the mean takes its formula's rate all the same, up to kT/h."}, "the barrier of the lowest hop found at charge −1 (H moves among the metals), in eV": {"sites": 26, "mean": {"r²SCAN": 0.74, "HSE06": 0.76, "DD-PBE0": 0.77, "HISS": 0.84, "HSE06, relaxed": 0.77}, "standard_deviation": {"r²SCAN": 0.32, "HSE06": 0.34, "DD-PBE0": 0.34, "HISS": 0.4, "HSE06, relaxed": 0.33}, "least": {"r²SCAN": 0.2, "HSE06": 0.21, "DD-PBE0": 0.21, "HISS": 0.14, "HSE06, relaxed": 0.21}, "most": {"r²SCAN": 1.43, "HSE06": 1.45, "DD-PBE0": 1.46, "HISS": 1.63, "HSE06, relaxed": 1.45}, "HSE06's_mean_by_the_metals": {"In2": "0.83 at 18 sites", "InGa": "0.60 at 3 sites"}, "note": "In r²SCAN the defect would probably ionise first at 12 of them."}, "log10 of the rate per second of the lowest hop found at charge −1 (H moves among the metals), at 100 °C": {"sites": 25, "mean": {"r²SCAN": 3.3, "HSE06": 3.1, "DD-PBE0": 3.0, "HISS": 2.1, "HSE06, relaxed": 3.0}, "standard_deviation": {"r²SCAN": 4.3, "HSE06": 4.2, "DD-PBE0": 4.2, "HISS": 4.8, "HSE06, relaxed": 4.2}}, "log10 of the rate per second of the lowest hop found at charge −1 (H moves among the metals), at 250 °C": {"sites": 25, "mean": {"r²SCAN": 6.0, "HSE06": 5.8, "DD-PBE0": 5.8, "HISS": 5.2, "HSE06, relaxed": 5.8}, "standard_deviation": {"r²SCAN": 3.1, "HSE06": 3.0, "DD-PBE0": 3.0, "HISS": 3.4, "HSE06, relaxed": 3.0}}, "log10 of the rate per second of the lowest hop found at charge −1 (H moves among the metals), at 400 °C": {"sites": 25, "mean": {"r²SCAN": 7.5, "HSE06": 7.4, "DD-PBE0": 7.4, "HISS": 6.9, "HSE06, relaxed": 7.4}, "standard_deviation": {"r²SCAN": 2.4, "HSE06": 2.3, "DD-PBE0": 2.3, "HISS": 2.6, "HSE06, relaxed": 2.3}}}